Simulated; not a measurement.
{"formula": "BaTe4O9", "space_group": "C2/c", "property": "point defect", "of": {"defect": "C on O's site", "site": ["O", "8f", 0.0064, 0.4975, 0.0566]}, "method": {"name": "HSE06 supercell at one k-point, with the atoms held where r²SCAN left them after a search in PBEsol, and corrected for its size", "program": "VASP 6.6.1, with our DFT code for the band gap and the permittivities, and pydefect 0.10.1 for the correction"}, "notes": ["The remaining notes are on the crystal's structure and ground state.", "The gap in r²SCAN is typically 20 to 30% too narrow, by our tests."], "caution": "Some of these results are doubtful; see the notes after them.", "structure": {"cell": {"a": 19.693, "b": 4.55, "c": 23.294, "beta": 113.13}, "sites": [["Ba", "8f", 0.2089, 0.2174, 0.1596], ["Te", "8f", 0.0398, 0.323, 0.6528], ["Te", "8f", 0.0831, 0.348, 0.5086], ["Te", "8f", 0.1129, 0.1727, 0.2813], ["Te", "8f", 0.197, 0.0159, 0.4498], ["O", "8f", 0.0064, 0.4975, 0.0566], ["O", "8f", 0.0602, 0.2833, 0.1822], ["O", "8f", 0.0906, 0.2145, 0.746], ["O", "8f", 0.1128, 0.2611, 0.4349], ["O", "8f", 0.1261, 0.2633, 0.6412], ["O", "8f", 0.1361, 0.311, 0.0321], ["O", "8f", 0.1672, 0.0651, 0.8607], ["O", "8f", 0.203, 0.2355, 0.2763], ["O", "8f", 0.2383, 0.1782, 0.551]], "relaxed_in": "r²SCAN", "starting_structure": "a measured one from the Crystallography Open Database"}, "values": {"host_band_gap_eV": 4.3, "stable_charges": [4, 2, 0, -2], "further_charges_may_be_stable": true, "transition_levels": [{"charges": "+4/+2", "above_valence_band_eV": 1.72, "below_conduction_band_eV": 2.58}, {"charges": "+2/0", "above_valence_band_eV": 1.96, "below_conduction_band_eV": 2.34}, {"charges": "0/-2", "above_valence_band_eV": 2.53, "below_conduction_band_eV": 1.77}]}, "ground_state": {"method": "r²SCAN", "program": "our DFT code", "energy_above_hull_meV_per_atom": 0, "magnetic_order": "none"}, "notes_on_the_results": {"notes": ["Charges from +4 to −2 were calculated, in a supercell of 112 atoms whose images lie 9.1 Å apart. There, at one mean-value k-point, away from Γ, VASP relaxed 26 defect structures with PBEsol, and then, with r²SCAN, the best at each charge that the defect held. A relaxation stops, often at its first step in the second functional, once it is predicted to gain under 4 meV more in the first or 8 meV in the second, and that gain is counted. One that runs out of steps may have up to 50 meV left. The size correction (after Kumagai and Oba) uses a static permittivity of 10 to 32 by axis. Of three sites it is on the one that is lowest at a charge of −2, by 0.52 and 2.46 eV in PBEsol. Its other charges were started only there, and on another site its levels may differ. Of the nine sites that O has, only three were calculated.", "VASP then ran HSE06 on eight of the defect's structures and on the perfect cell, with the atoms held. Those are the states that were stable in r²SCAN or might become so, and the hybrid hasn't tested any other charge. The valence-band top is the perfect cell's highest level, moved by r²SCAN's step from its k-point to the true top, and the gap of 4.3 eV is HSE06's by our DFT code. These values leave out spin–orbit coupling, which narrows the ground state's gap by 0.07 eV.", "As the Fermi level rises through the gap, the defect's charge goes from +4 to +2, then 0, then −2. (+4/+2) lies 1.72 eV above the valence-band top and 2.58 eV below the conduction-band bottom. It takes more than one electron at once (negative U), and there the charge +3 lies 0.32 eV higher. (+2/0) lies 1.96 eV above the valence-band top and 2.34 eV below the conduction-band bottom. It takes more than one electron at once (negative U), and there the charge +1 lies 0.23 eV higher. (0/−2) lies 2.53 eV above the valence-band top and 1.77 eV below the conduction-band bottom. It takes more than one electron at once (negative U), and there the charge −1 lies 0.43 eV higher.", "Counting from the valence-band top, the study from r²SCAN's energies, in the same gap, has (+4/+2) at 1.62 eV; (+2/0) at 1.84 eV; (0/−2) at 2.42 eV.", "At a charge of −2, it has 3 Te at 2.02 to 2.08 Å, where O had 3 Te at 1.94 to 2.31 Å. At a charge of 0, it has 1 O at 1.23 Å and 1 Te at 2.28 Å, where O had 3 Te at 1.94 to 2.31 Å (of which 2 Te are now 2.23 to 2.70 Å away), and lies 0.5 Å off the site, and one O atom has moved 2.0 Å towards the defect's site. At a charge of +2, it has 1 O at 1.15 Å, where O had 3 Te at 1.94 to 2.31 Å (of which 3 Te are now 3.17 to 3.71 Å away), and lies 1.9 Å off the site, and one Te atom has moved 1.2 Å off its site. At a charge of +4, it has 1 O at 1.16 Å, where O had 3 Te at 1.94 to 2.31 Å (of which 3 Te are now 2.98 to 3.68 Å away), and lies 1.9 Å off the site, and one O atom has moved 1.2 Å off its site.", "At a charge of +4, HSE06 leaves a force of 2.4 eV/Å, net of any in the perfect cell, on an atom, so that state might gain up to some tenths of an eV by relaxing.", "No charge more positive than +4 was calculated, though it may reach one, so a level may be missing. Only the nearest neighbours are listed, so longer bonds may be left out.", "HSE06 often makes so wide a gap too narrow, by a few tenths of an eV or, in the widest, by over 2 eV, so levels may lie further from one edge or both than is given, and one just inside the true gap may be missed."], "on_the_method": {"known_error": "Only two deep acceptors' levels were checked, which were 0.06 and 0.13 eV deeper than measured."}}, "run_times": {"this_property": ["Our DFT code, HSE06 single point with band energies (56 atoms, 12 k-points, bands at 3 k-points): 13 min on 32 vCPUs (AMD EPYC).", "Our DFT code, r²SCAN single point with band energies (56 atoms, 40 k-points, bands at 4 k-points): 27 s on 16 vCPUs (AMD EPYC).", "Our DFT code, r²SCAN DFPT Γ-point phonons, permittivity and Born charges with their ground state (56 atoms, 12 k-points, further k-points of its own for the field's response): 5.2 min on 16 vCPUs (AMD EPYC).", "pydefect, finite-size charge corrections, 41 runs: 2 to 13 s each on 4 vCPUs, summing to 2.4 min.", "Its runs, timed or not, include those on the perfect crystal, and the semilocal search for the defect's structures."]}}